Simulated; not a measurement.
{"formula": "Ca3Al2Ge2", "space_group": "Immm", "property": "Seebeck coefficient against doping and temperature", "of": {"carriers": "electrons"}, "method": {"name": "Boltzmann equation at a constant relaxation time, on HSE06's bands with spin–orbit coupling, as our own script fitted them to its levels and r²SCAN's", "program": "The DFT code and BoltzTraP2 26.3.1", "known_error": "In our tests on five undoped semimetals at 300 K, it had the wrong sign in two, and missed the measured coefficients by 8 to 79 μV/K, while it gave another, Fe₂VAl, a false gap of about 1 eV. In later tests with the DFT code on ScAs and WSi₂, whose bands overlap by over 1 eV, it had the right signs, and missed their small coefficients by up to 7 μV/K. Our only test on a doped crystal whose bands overlap by over 0.1 eV in r²SCAN was Cu₃SbSe₄, which is really a semiconductor, and there it missed measured coefficients by up to 370 μV/K. Our checks add no k-points between the lines that a note describes, so a value can occasionally be off by several times what they show, above all where many bands cross near an edge, as in a supercell."}, "notes": ["Each mass is that of one parabolic band with as many electrons and the same conductivity or Seebeck coefficient. Those are of the electrons alone, and count the undoped crystal's own among them. The Seebeck mass is null where no such band was found.", "The values without an axis are for grains of all orientations side by side.", "While one sign of carrier conducts, the coefficient depends on how the relaxation time changes with energy, and not on its length. The second set of values has scattering in proportion to the density of states, which in doped crystals missed measurements by more, nearly always falling short, and sometimes had the wrong sign. Among undoped semimetals it had the measured sign in CoSi, NbP, NbAs, TaAs and ScAs, but on r²SCAN's bands not in Fe₂VAl.", "Doping only moves the Fermi level in the static crystal's bands, which is crude at 10²¹ per cm³. Phonon drag and polarons are left out, and whether the crystal can be so doped or so heated isn't calculated."], "caution": "Some of these results are doubtful; see the notes after them.", "structure": {"cell": {"a": 4.107, "b": 4.568, "c": 18.511}, "sites": [["Ca", "2a", 0, 0, 0], ["Ca", "4j", 0.5, 0, 0.1858], ["Al", "4i", 0, 0, 0.4319], ["Ge", "4j", 0.5, 0, 0.3544]], "relaxed_in": "r²SCAN", "starting_structure": "a calculated one from the Materials Project"}, "values": {"net_doping_per_cm3": [1e+18, 1e+19, 1e+20, 1e+21], "seebeck_coefficient_microvolt_per_K": {"300 K": [-1, -1, 0, 1], "600 K": [-2, -2, -1, 2], "900 K": [-3, -3, -3, 0]}, "seebeck_coefficient_with_scattering_by_density_of_states_microvolt_per_K": {"300 K": [-10, -10, -9, -1], "600 K": [-11, -11, -11, -2], "900 K": [-7, -7, -7, 1]}, "seebeck_coefficient_by_axis_microvolt_per_K": {"a": {"300 K": [-5, -5, -5, -1], "600 K": [-11, -11, -10, -4], "900 K": [-17, -16, -16, -9]}, "b": {"300 K": [4, 4, 4, 4], "600 K": [8, 8, 8, 9], "900 K": [11, 11, 11, 12]}, "c": {"300 K": [-6, -6, -5, -1], "600 K": [-15, -15, -14, -7], "900 K": [-28, -28, -27, -25]}}, "conductivity_over_relaxation_time_1e18_per_ohm_m_s": {"300 K": [160, 160, 160, 160], "600 K": [160, 160, 160, 160], "900 K": [160, 160, 160, 160]}, "conductivity_over_relaxation_time_by_axis_1e18_per_ohm_m_s": {"a": {"300 K": [220, 220, 220, 230], "600 K": [220, 220, 220, 230], "900 K": [210, 210, 220, 230]}, "b": {"300 K": [230, 230, 230, 220], "600 K": [230, 230, 230, 220], "900 K": [230, 230, 230, 220]}, "c": {"300 K": [21, 21, 21, 22], "600 K": [20, 20, 20, 21], "900 K": [19, 19, 20, 22]}}, "undoped_seebeck_coefficient_microvolt_per_K": {"300 K": -1, "600 K": -2, "900 K": -3}, "undoped_seebeck_coefficient_with_scattering_by_density_of_states_microvolt_per_K": {"300 K": -10, "600 K": -11, "900 K": -7}, "undoped_seebeck_coefficient_by_axis_microvolt_per_K": {"a": {"300 K": -5, "600 K": -11, "900 K": -17}, "b": {"300 K": 4, "600 K": 8, "900 K": 11}, "c": {"300 K": -6, "600 K": -16, "900 K": -28}}, "undoped_conductivity_over_relaxation_time_1e18_per_ohm_m_s": {"300 K": 160, "600 K": 160, "900 K": 160}, "undoped_conductivity_over_relaxation_time_by_axis_1e18_per_ohm_m_s": {"a": {"300 K": 220, "600 K": 220, "900 K": 210}, "b": {"300 K": 230, "600 K": 230, "900 K": 230}, "c": {"300 K": 21, "600 K": 20, "900 K": 19}}, "undoped_carriers_of_each_sign_per_cm3": {"300 K": 2.8e+21, "600 K": 2.8e+21, "900 K": 2.8e+21}, "fermi_level_above_the_conduction_band_bottom_eV": {"300 K": [0.93, 0.93, 0.94, 1.05], "600 K": [0.93, 0.93, 0.94, 1.05], "900 K": [0.93, 0.93, 0.94, 1.05]}, "conductivity_mass_in_electron_masses": {"300 K": [1.1, 1.1, 1.1, 1.3], "600 K": [1.1, 1.1, 1.2, 1.3], "900 K": [1.2, 1.2, 1.2, 1.3]}, "seebeck_mass_in_electron_masses": {"300 K": [0.36, 0.36, 0.33, null], "600 K": [0.41, 0.4, 0.38, 0.22], "900 K": [0.43, 0.43, 0.42, 0.35]}, "highest_power_factor_over_relaxation_time_1e10_W_per_m_K2_s": {"300 K": null, "600 K": null, "900 K": 0.16}, "doping_at_that_power_factor_per_cm3": {"300 K": null, "600 K": null, "900 K": 1e+17}, "seebeck_coefficient_at_that_power_factor_microvolt_per_K": {"300 K": null, "600 K": null, "900 K": -3}, "overlap_of_these_bands_eV": 1.73}, "ground_state": {"method": "r²SCAN", "program": "dft", "energy_above_hull_meV_per_atom": 0, "magnetic_order": "none"}, "notes_on_the_results": {"notes": ["The bands are r²SCAN's, corrected by a fit to HSE06's own levels at 47 k-points. Near the edges the fit misses a point that is left out of it by about 7 meV, on average.", "The bands have an overlap of 1.73 eV. A narrow gap or an overlap can change much with the method, and these results with it.", "Within 0.3 eV of their bottom, the conduction bands have minima at the zone-boundary point k = (0.5, 0.5, 0.5) (2 valleys). Here k is in the reciprocal axes of the conventional cell. Valleys with a barrier of under 15 meV between them count as one. Where two bands cross, the interpolation can make the crossing look like a valley.", "The sums count the calculated bands' states within 1.2 eV of the band edges, with BoltzTraP2's limit on the Fermi function's argument (fd._FD_XMAX) set to 60. For the second set, our script finds the mean squared velocity at each energy in bins of 0.005 meV, on up to eight randomly shifted k-meshes.", "BoltzTraP2 interpolated the bands from 2,224 k-points that symmetry leaves distinct, and misses further points in and around the overlap by about 1 meV. The crystal's lattice planes lie up to 9.3 Å apart, so each k-point near a band edge was put on a line of 12 across the zone, at right angles to those planes. As a check, the sums were repeated with lines of half as many, and with a Fourier series that is smoother from one line to the next, and on a coarser mesh of the interpolated bands, each time with other random shifts. That changes the given tables of Seebeck coefficients and conductivities by 2% or less, with a coefficient's size taken as at least 86 μV/K and at most 500. Any that it changes by over 5%, or doesn't give, is null, as is an axis's coefficient wherever its conductivity is. So is any mass or power factor that rests on one, or itself changes by over 10%, or whose best doping isn't settled.", "If the real crystal has a gap, even HSE06 may leave it too narrow or closed, since the structure was relaxed without one, which can move the bonds that set it.", "The undoped crystal's own electrons and holes change the coefficient by 10 μV/K or more up to 10²¹ per cm³ at 300 K, up to 10²¹ at 600 K and up to 10²¹ at 900 K, and the second set's often at heavier doping and lower temperature too. Those values, of which some even have their sign reversed, hang on the overlap, and on giving electrons and holes the same relaxation time.", "The undoped values hang on the overlap, and the coefficient above all on the assumption that electrons and holes have the same relaxation time.", "The highest power factor is sought among the dopings of 10¹⁷ to 10²¹ per cm³ that give the coefficient the carriers' own sign, and leave the Fermi level within 0.5 eV of the overlap. At 900 K it is still rising at one of those limits. At 900 K its coefficient is under 100 μV/K in size, so the carriers' own conduction of heat would leave a poor thermoelectric."]}, "run_times": {"this_property": ["r²SCAN+SOC single point with band energies, 19 runs (7 atoms, 320 k-points): from 14 s (bands at 17 k-points) to 53 s (bands at 175 k-points) on 16 vCPUs, summing to 10 min.", "Gaussian-process model of a hybrid's correction to the bands, 3 runs: 1 s each on 4 vCPUs (Intel Xeon), summing to 3 s.", "HSE06+SOC single point with band energies, 2 runs (7 atoms, 64 k-points, light settings): 4.7 min (bands at 12 k-points) and 12 min (bands at 18 k-points) on 16 vCPUs (AMD EPYC).", "BoltzTraP2, band interpolation and Boltzmann transport, 4 runs (7 atoms, 10 bands): from 64 s to 2.7 min (both of those: 2,224 irreducible k-points) on 4 vCPUs (AMD EPYC), summing to 7.3 min.", "BoltzTraP2, band interpolation and search for valleys (7 atoms, 10 bands, 831 irreducible k-points): 30 s on 4 vCPUs (AMD EPYC).", "Together these used 7.7 vCPU-hours."]}}